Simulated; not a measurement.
{"formula": "V4O7", "space_group": "P-1", "property": "formation and cohesive energy", "units": {"formation energy": "eV per atom", "cohesive energy": "eV per atom"}, "notes": ["The measured volume is a single paper's, mostly at room temperature, and other papers' can differ from it by 1 or 2%.", "These energies are for 0 K, without zero-point motion, and without spin–orbit coupling unless their method names it.", "The starting structure is a measured one from the Crystallography Open Database, with 22 atoms in the primitive cell.", "The ground states with a U are in r²SCAN+U (U = 1 eV on V) and PBE+U (U = 2.4 eV on V).", "Each ground state has the lowest of a few collinear magnetic orders, which needn't be the real crystal's.", "A method without structure_from relaxed the crystal itself. Its time sums all of its runs on this crystal, with any search of magnetic orders. A method with structure_from starts from that ground state, whose runs its time leaves out, and so does one with relaxed_again_from, which then relaxes the crystal by its own method. Runs on elements and free atoms, which many crystals share, are mostly left out too. Machines differ, so like runs' times can differ severalfold. K-points are counted before symmetry."], "notes_on_several_methods": [{"methods": ["LDA", "BLYP", "PBE", "PBEsol", "revPBE", "RPBE", "BEEF-vdW", "optB86b-vdW", "optB88-vdW", "PBE+D3", "rev-vdW-DF2", "revPBE+D3", "rVV10", "vdW-DF-cx", "vdW-DF2", "vdW-DF3-opt2", "LAK", "revTPSS", "r²SCAN", "r²SCAN+D3", "r²SCAN+D4", "r²SCAN+rVV10", "SCAN"], "note": "The ground state's runs didn't search the filling of the open d or f shell, so a state of lower energy, perhaps with a gap, may have been missed."}], "calculated": {"the local density approximation": [{"method": "LDA", "program": "our DFT code", "notes": ["Its PAW files were made for PBE, and in tests two programs' LDA formation energies typically differed by 0.01 eV per atom, and by 0.02 in oxides."], "values": {"formation energy": -2.682}, "volume_above_measured_percent": -8.4, "magnetic_order": "ferromagnetic, undecided", "vCPU_hours": 22, "longest_run": "Our DFT code, LDA relaxation (22 atoms, 175 k-points, spin-polarised, 24 steps): 18 min on 16 vCPUs (Intel Xeon)"}], "GGAs": [{"method": "BLYP", "program": "our DFT code", "values": {"formation energy": -2.474}, "volume_above_measured_percent": 4.6, "magnetic_order": "ferromagnetic", "vCPU_hours": 41, "longest_run": "Our DFT code, BLYP relaxation (44 atoms, 96 k-points, spin-polarised, 16 steps): 19 min on 16 vCPUs (AMD EPYC)"}, {"method": "PBE", "program": "VASP 6.6.1", "values": {"formation energy": -2.34}, "volume_above_measured_percent": 1.6, "magnetic_order": "ferromagnetic"}, {"method": "PBE", "program": "our DFT code", "values": {"formation energy": -2.335}, "volume_above_measured_percent": 1.5, "magnetic_order": "ferromagnetic", "vCPU_hours": 37, "longest_run": "Our DFT code, PBE relaxation (44 atoms, 100 k-points, spin-polarised, 15 steps): 34 min on 16 vCPUs (Intel Xeon)"}, {"method": "PBEsol", "program": "our DFT code", "values": {"formation energy": -2.411}, "volume_above_measured_percent": -2.0, "magnetic_order": "ferromagnetic", "vCPU_hours": 35, "longest_run": "Our DFT code, PBEsol relaxation (44 atoms, 105 k-points, spin-polarised, 15 steps): 37 min on 16 vCPUs (AMD EPYC)"}, {"method": "PBEsol", "program": "VASP 6.6.1", "values": {"formation energy": -2.42}, "volume_above_measured_percent": -1.9, "magnetic_order": "ferromagnetic"}, {"method": "revPBE", "program": "our DFT code", "values": {"formation energy": -2.187}, "volume_above_measured_percent": 3.5, "magnetic_order": "ferromagnetic", "vCPU_hours": 40, "longest_run": "Our DFT code, revPBE single point (44 atoms, 48 k-points, spin-polarised, light settings): 23 min on 16 vCPUs (AMD EPYC)"}, {"method": "RPBE", "program": "our DFT code", "values": {"formation energy": -2.178}, "volume_above_measured_percent": 4.2, "magnetic_order": "ferromagnetic", "vCPU_hours": 38, "longest_run": "Our DFT code, RPBE relaxation (44 atoms, 100 k-points, spin-polarised, 12 steps): 29 min on 16 vCPUs (Intel Xeon)"}], "GGAs with dispersion forces": [{"method": "BEEF-vdW", "program": "VASP 6.6.1", "values": {"formation energy": -2.349}, "volume_above_measured_percent": 2.9, "magnetic_order": "ferromagnetic"}, {"method": "optB86b-vdW", "program": "VASP 6.6.1", "values": {"formation energy": -2.528}, "volume_above_measured_percent": -0.4, "magnetic_order": "ferromagnetic"}, {"method": "optB88-vdW", "program": "VASP 6.6.1", "values": {"formation energy": -2.619}, "volume_above_measured_percent": 0.7, "magnetic_order": "ferromagnetic"}, {"method": "PBE+D3", "program": "our DFT code", "values": {"formation energy": -2.333}, "volume_above_measured_percent": -0.5, "magnetic_order": "ferromagnetic", "vCPU_hours": 30, "longest_run": "Our DFT code, PBE+D3 relaxation (44 atoms, 100 k-points, spin-polarised, 14 steps): 14 min on 16 vCPUs (AMD EPYC)"}, {"method": "rev-vdW-DF2", "program": "VASP 6.6.1", "values": {"formation energy": -2.513}, "volume_above_measured_percent": -0.2, "magnetic_order": "ferromagnetic"}, {"method": "revPBE+D3", "program": "our DFT code", "values": {"formation energy": -2.193}, "volume_above_measured_percent": -0.7, "magnetic_order": "ferromagnetic", "vCPU_hours": 36, "longest_run": "Our DFT code, revPBE+D3 relaxation (44 atoms, 105 k-points, spin-polarised, 12 steps): 21 min on 16 vCPUs (AMD EPYC)"}, {"method": "rVV10", "program": "VASP 6.6.1", "values": {"formation energy": -2.543}, "volume_above_measured_percent": 2.8, "magnetic_order": "ferromagnetic"}, {"method": "vdW-DF-cx", "program": "VASP 6.6.1", "values": {"formation energy": -2.468}, "volume_above_measured_percent": -1.3, "magnetic_order": "ferromagnetic"}, {"method": "vdW-DF2", "program": "VASP 6.6.1", "values": {"formation energy": -2.671}, "volume_above_measured_percent": 6.7, "magnetic_order": "ferromagnetic"}, {"method": "vdW-DF3-opt2", "program": "VASP 6.6.1", "values": {"formation energy": -2.548}, "volume_above_measured_percent": -0.6, "magnetic_order": "ferromagnetic"}], "meta-GGAs": [{"method": "LAK", "program": "VASP 6.6.1", "values": {"formation energy": -2.731}, "volume_above_measured_percent": 3.0, "magnetic_order": "ferromagnetic", "notes_on_the_results": {"notes": ["Its formation energy is from bcc V (space group Im-3m, antiferromagnetic in LAK, unlike the real metal) and O₂ molecules."]}}, {"method": "MS2", "program": "VASP 6.6.1", "values": {"formation energy": -2.568}, "volume_above_measured_percent": 0.6, "magnetic_order": "ferromagnetic"}, {"method": "revTPSS", "program": "VASP 6.6.1", "notes": ["In our tests this functional took one or more elements, which it isn't run on, to energies that seem too low by over 0.1 eV per atom. A compound could do the same."], "values": {"formation energy": -2.371}, "volume_above_measured_percent": 0.1, "magnetic_order": "ferromagnetic"}, {"method": "r²SCAN", "program": "our DFT code", "values": {"formation energy": -2.674, "cohesive energy": 6.18}, "volume_above_measured_percent": -0.3, "magnetic_order": "ferromagnetic", "vCPU_hours": 42, "longest_run": "Our DFT code, r²SCAN relaxation (44 atoms, 105 k-points, spin-polarised, 13 steps): 29 min on 16 vCPUs (Intel Xeon)"}, {"method": "r²SCAN", "program": "VASP 6.6.1", "values": {"formation energy": -2.692, "cohesive energy": 6.17}, "volume_above_measured_percent": -0.3, "magnetic_order": "ferromagnetic"}, {"method": "r²SCAN+D3", "program": "our DFT code", "values": {"formation energy": -2.676}, "volume_above_measured_percent": -1.2, "magnetic_order": "ferromagnetic", "vCPU_hours": 50, "longest_run": "Our DFT code, r²SCAN+D3 relaxation (44 atoms, 105 k-points, spin-polarised, 13 steps): 22 min on 16 vCPUs (AMD EPYC)"}, {"method": "r²SCAN+D4", "program": "our DFT code", "values": {"formation energy": -2.723}, "volume_above_measured_percent": -1.0, "magnetic_order": "ferromagnetic", "vCPU_hours": 48, "longest_run": "Our DFT code, r²SCAN+D4 relaxation (44 atoms, 105 k-points, spin-polarised, 17 steps): 20 min on 16 vCPUs (AMD EPYC)"}, {"method": "r²SCAN+rVV10", "program": "our DFT code", "values": {"formation energy": -2.725, "cohesive energy": 6.33}, "volume_above_measured_percent": -1.1, "magnetic_order": "ferromagnetic", "vCPU_hours": 60, "longest_run": "Our DFT code, r²SCAN+rVV10 relaxation (44 atoms, 105 k-points, spin-polarised, 15 steps): 24 min on 16 vCPUs (Intel Xeon)"}, {"method": "SCAN", "program": "VASP 6.6.1", "values": {"formation energy": -2.71}, "volume_above_measured_percent": -0.4, "magnetic_order": "ferromagnetic, undecided", "notes_on_the_results": {"notes": ["Its formation energy is from bcc V (space group Im-3m, ferromagnetic in SCAN, unlike the real metal) and O₂ molecules."]}}], "functionals with a Hubbard U": [{"method": "PBE+U", "program": "our DFT code", "is_fitted_to_such_measurements": true, "notes": ["The reference energies of O₂, F₂, Cl₂ and each metal with a U, and most values of U, were fitted to measured formation enthalpies, which may have included this crystal's."], "values": {"formation energy": -2.478}, "volume_above_measured_percent": 4.3, "magnetic_order": "ferromagnetic", "vCPU_hours": 28, "longest_run": "Our DFT code, PBE+U relaxation (44 atoms, 48 k-points, spin-polarised, 9 steps): 13 min on 16 vCPUs (Intel Xeon)"}, {"method": "r²SCAN+U", "program": "our DFT code", "is_fitted_to_such_measurements": true, "notes": ["The reference energies of O₂, F₂, Cl₂ and each metal with a U, and most values of U, were fitted to measured formation enthalpies, which may have included this crystal's."], "values": {"formation energy": -2.507}, "volume_above_measured_percent": 1.1, "magnetic_order": "ferromagnetic", "vCPU_hours": 42, "longest_run": "Our DFT code, r²SCAN+U relaxation (44 atoms, 60 k-points, spin-polarised, 10 steps): 17 min on 16 vCPUs (Intel Xeon)"}], "hybrid functionals": [{"method": "HSE06", "program": "our DFT code", "values": {"formation energy": -2.683}, "volume_above_measured_percent": 0.2, "magnetic_order": "antiferromagnetic", "vCPU_hours": 291, "longest_run": "Our DFT code, HSE06 relaxation (44 atoms, 16 k-points, spin-polarised, 9 steps): 1.9 h on 32 vCPUs (Intel Xeon)", "notes_on_the_results": {"notes": ["Its formation energy is from bcc V (space group Im-3m, ferromagnetic in the lowest state that our search found in HSE06, unlike the real metal; the moments lower it by about 35 meV per atom) and O₂ molecules."]}}, {"method": "HSE06+D3", "program": "our DFT code", "values": {"formation energy": -2.632}, "volume_above_measured_percent": -2.0, "magnetic_order": "antiferromagnetic", "vCPU_hours": 308, "longest_run": "Our DFT code, HSE06+D3 relaxation (44 atoms, 16 k-points, spin-polarised, 7 steps): 67 min on 32 vCPUs (AMD EPYC)", "notes_on_the_results": {"notes": ["Its formation energy is from bcc V (space group Im-3m, ferromagnetic in the lowest state that our search found in HSE06+D3, unlike the real metal; the moments lower it by about 35 meV per atom) and O₂ molecules."]}}, {"method": "HSEsol", "program": "our DFT code", "values": {"formation energy": -2.734}, "volume_above_measured_percent": -2.2, "magnetic_order": "antiferromagnetic", "vCPU_hours": 259, "longest_run": "Our DFT code, HSEsol relaxation (44 atoms, 16 k-points, spin-polarised, 8 steps): 68 min on 32 vCPUs (Intel Xeon)", "notes_on_the_results": {"notes": ["Its formation energy is from bcc V (space group Im-3m, ferromagnetic in the lowest state that our search found in HSEsol, unlike the real metal) and O₂ molecules."]}}, {"method": "r²SCAN0", "program": "our DFT code", "values": {"formation energy": -2.971}, "volume_above_measured_percent": -0.6, "magnetic_order": "antiferromagnetic", "vCPU_hours": 301, "longest_run": "Our DFT code, r²SCAN0 relaxation (44 atoms, 16 k-points, spin-polarised, 7 steps): 77 min on 32 vCPUs (Intel Xeon)", "notes_on_the_results": {"notes": ["Its formation energy is from bcc V (space group Im-3m, ferromagnetic in the lowest state that our search found in r²SCAN0, unlike the real metal) and O₂ molecules."]}}]}, "without_a_value": [{"methods": ["AM05 in VASP"], "why": "It ran, and gave no value of this that we count. Its report says: Elemental O couldn't be calculated in AM05, so there is no formation energy."}, {"methods": ["r²SCAN in ABINIT"], "why": "It gave no result. It was stopped before it finished."}, {"methods": ["r²SCAN-L in VASP"], "why": "Our set-up doesn't run it."}, {"methods": ["OFR2 in VASP"], "why": "Our set-up doesn't run it."}]}